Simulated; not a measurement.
{"formula": "Bi14O16(SeO4)5", "space_group": "C2", "property": "point defect", "of": {"defect": "interstitial Li"}, "method": {"name": "HSE06 supercell at one k-point, with the atoms held where r²SCAN left them after a search in PBEsol, and corrected for its size", "program": "VASP 6.6.1, with our DFT code for the band gap and the permittivities, and pydefect 0.10.1 for the correction", "known_error": "This sort of defect wasn't checked systematically, but donors' levels deeper than 0.1 eV were 0.3 eV from measured ones on average, and anion vacancies' 0.5 eV."}, "notes": ["Charges from +1 to −1 were calculated, in a supercell of 110 atoms whose images lie 10.1 Å apart. There, at one mean-value k-point, away from Γ, VASP relaxed seven defect structures with PBEsol, and then, with r²SCAN, the best at each charge that the defect held. A relaxation stops, often at its first step in the second functional, once it is predicted to gain under 4 meV more in the first or 8 meV in the second, and that gain is counted. One that runs out of steps may have up to 50 meV left. The size correction (after Kumagai and Oba) uses a static permittivity of 22 to 47 by axis.", "Only its likeliest places were calculated, so a lower one may have been missed. Only the nearest neighbours are listed, so longer bonds may be left out.", "In such a compound of Bi, HSE06's gap may be too wide as well as too narrow, and the levels' depths err with it.", "The remaining notes are on the crystal's structure and ground state.", "With spin–orbit coupling a gap in r²SCAN is usually too narrow, so it needn't be nearer the real one than the gap without."], "caution": "Some of these results are doubtful; see the notes after them.", "values": {"host_band_gap_eV": 3.86, "stable_charges": [1], "further_charges_may_be_stable": true, "transition_levels": []}, "structure": {"cell": {"a": 35.095, "b": 5.72, "c": 8.316, "beta": 101.44}, "sites": [["Bi", "4c", 0.0262, 0.0028, 0.3217], ["Bi", "4c", 0.0513, 0.499, 0.6129], ["Bi", "4c", 0.1021, 0.4945, 0.2621], ["Bi", "4c", 0.1314, 0.9895, 0.5538], ["Bi", "4c", 0.1788, 0.0031, 0.2172], ["Bi", "4c", 0.2107, 0.5707, 0.5323], ["Bi", "4c", 0.2441, 0, 0.8178], ["Se", "2a", 0, 0.4949, 0], ["Se", "4c", 0.0796, 0.0038, 0.938], ["Se", "4c", 0.1682, 0.5238, 0.893], ["O", "2b", 0, 0.2317, 0.5], ["O", "2b", 0, 0.7249, 0.5], ["O", "4c", 0.0132, 0.3366, 0.8538], ["O", "4c", 0.0356, 0.6575, 0.1016], ["O", "4c", 0.0443, 0.8658, 0.8116], ["O", "4c", 0.0669, 0.1319, 0.0991], ["O", "4c", 0.0732, 0.2731, 0.4307], ["O", "4c", 0.0778, 0.7592, 0.4444], ["O", "4c", 0.0967, 0.1939, 0.823], ["O", "4c", 0.1139, 0.8183, 0.0203], ["O", "4c", 0.1344, 0.5819, 0.7304], ["O", "4c", 0.1479, 0.2227, 0.3695], ["O", "4c", 0.1519, 0.7395, 0.3828], ["O", "4c", 0.1575, 0.4089, 0.0602], ["O", "4c", 0.1938, 0.7643, 0.9525], ["O", "4c", 0.1997, 0.9244, 0.6181], ["O", "4c", 0.1992, 0.3426, 0.8296], ["O", "4c", 0.2295, 0.7376, 0.3308], ["O", "4c", 0.232, 0.2197, 0.3066]], "relaxed_in": "r²SCAN", "starting_structure": "a guess, made by putting other elements into another crystal's structure, and relaxing or resizing it with learned potentials"}, "ground_state": {"method": "r²SCAN", "program": "our DFT code", "energy_above_hull_meV_per_atom": 0, "magnetic_order": "none"}, "notes_on_the_results": {"notes": ["VASP then ran HSE06 on two of the defect's structures and on the perfect cell, with the atoms held. Those are the states that were stable in r²SCAN or might become so, and the hybrid hasn't tested any other charge. The valence-band top is the perfect cell's highest level, moved by r²SCAN's step from its k-point to the true top, and the gap of 3.9 eV is HSE06's by our DFT code. These values leave out spin–orbit coupling, which narrows the ground state's gap by 0.38 eV.", "The study in r²SCAN has these doubts. A charge more negative than 0 would be unusual for this defect, and isn't counted. Whether a charge more negative than +1 is stable isn't known, since that turns on an energy that this method can't give. The hybrid ran only on its structures, so a level beside a charge of −1 isn't settled here either.", "As the Fermi level rises through the gap, the defect's charge seems to go from +1 to −1. (+1/−1) isn't settled: at a charge of 0, the search for a trapped electron found only one that has at most a quarter of its orbital on any one atom, and whose depth this method can't give. Such a carrier can still be a small polaron that one atom shares with its neighbours. By r²SCAN or r²SCAN+rVV10, with the self-interaction taken out, most that we examined had over two thirds of their orbital on seven atoms. Whatever that state's energy, the charges +1 and −1 cross 2.32 eV above the valence-band top and 1.54 eV below the conduction-band bottom, so the donor level is at least that deep. The charge of −1 may not be stable at all, since the state at a charge of 0 may lie lower.", "Counting from the valence-band top, the study from r²SCAN's energies, in the same gap, has (+1/−1) unsettled at 2.26 eV. Not all of that study's levels are settled.", "At a charge of +1, it has 8 O at 2.22 to 2.56 Å. At a charge of −1, it has 3 O at 1.77 to 1.92 Å, and one O atom has moved 2.0 Å towards it.", "At a charge of −1, HSE06 leaves a force of 0.8 eV/Å, net of any in the perfect cell, on an atom, so that state might gain up to some tenths of an eV by relaxing.", "At a charge of −1 the defect has more electrons than its kind usually holds. The extra electrons may be trapped on the host's atoms beside it, and no run shows whether they would be lower if trapped far away.", "The remaining notes are on the crystal's structure and ground state.", "The ground state's band edges weren't searched for again with spin–orbit coupling, so its gap with that may be too wide.", "Without spin–orbit coupling, a wide gap in r²SCAN of an oxide of Bi is typically within about 10% of the measured edge of absorption."]}, "run_times": {"this_property": ["Our DFT code, r²SCAN single point (55 atoms, 60 k-points): 39 s on 16 vCPUs (AMD EPYC).", "Our DFT code, HSE06 single point with band energies (55 atoms, 15 k-points, bands at 3 k-points): 7.6 min on 32 vCPUs (AMD EPYC).", "Our DFT code, r²SCAN single point with band energies (55 atoms, 25 k-points, bands at 4 k-points): 28 s on 16 vCPUs (AMD EPYC).", "Our DFT code, r²SCAN DFPT Γ-point phonons, permittivity and Born charges with their ground state (55 atoms, 15 k-points, further k-points of its own for the field's response): 10 min on 16 vCPUs (AMD EPYC).", "Our DFT code, r²SCAN DFPT Γ-point phonons with their ground state (55 atoms, 60 k-points): 51 min on 16 vCPUs (AMD EPYC).", "pydefect, finite-size charge corrections, 16 runs: 2 to 6 s each on 4 vCPUs, summing to 54 s.", "Its runs, timed or not, include those on the perfect crystal, and the semilocal search for the defect's structures."]}}